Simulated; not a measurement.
{"formula": "C15H9Br3N2O2", "space_group": "P1", "property": "refractive index and optical absorption", "method": {"name": "r²SCAN+rVV10 by independent particles, moved to HSE06's gap, without excitons, local fields, phonons or spin–orbit coupling", "program": "dft", "known_error": "In our tests on three crystals of molecules or rare-gas atoms the refractive index was 6 to 9% too high, partly because their relaxed cells are denser than the measured ones."}, "notes": ["Local fields, which are strong in a molecule or a molecular ion, would lower the index most along its bonds, and can halve the birefringence, though they hardly changed a carbonate's.", "The onsets rest on HSE06's gap, which is too narrow in such crystals, and leave out excitons, which lower a real edge and so take back much of that error, or reverse it. In our two tests, that gap lay 0.3 and 0.4 eV above the measured edge of absorption.", "Coordinates of k are in the reciprocal axes of the conventional cell.", "The remaining notes are on the crystal's structure and ground state.", "In a crystal of molecules, the gap in r²SCAN+rVV10 was typically 35 to 45% narrower than by G₀W₀ in our tests."], "structure": {"cell": {"a": 8.948, "b": 9.555, "c": 10.557, "alpha": 72.32, "beta": 73.32, "gamma": 63.63}, "sites": [["C", "1a", 0, 0, 0], ["C", "1a", 0.0007, 0.738, 0.0318], ["C", "1a", 0.0202, 0.42, 0.3601], ["C", "1a", 0.0206, 0.0589, 0.342], ["C", "1a", 0.0489, 0.3822, 0.8332], ["C", "1a", 0.0554, 0.6535, 0.3644], ["C", "1a", 0.0833, 0.8827, 0.3652], ["C", "1a", 0.1746, 0.937, 0.9795], ["C", "1a", 0.1783, 0.6717, 0.012], ["C", "1a", 0.1862, 0.324, 0.3819], ["C", "1a", 0.221, 0.5561, 0.3895], ["C", "1a", 0.2647, 0.7729, 0.9836], ["C", "1a", 0.2863, 0.3914, 0.3974], ["C", "1a", 0.2904, 0.8886, 0.5684], ["C", "1a", 0.3218, 0.627, 0.4124], ["C", "1a", 0.3277, 0.8663, 0.4368], ["C", "1a", 0.3862, 0.9409, 0.6108], ["C", "1a", 0.429, 0.4489, 0.9928], ["C", "1a", 0.4479, 0.7082, 0.9491], ["C", "1a", 0.4595, 0.9021, 0.3462], ["C", "1a", 0.5215, 0.9691, 0.5202], ["C", "1a", 0.5234, 0.2735, 0.0078], ["C", "1a", 0.562, 0.9528, 0.3851], ["C", "1a", 0.7018, 0.4757, 0.915], ["C", "1a", 0.7749, 0.464, 0.7811], ["C", "1a", 0.8053, 0.4357, 0.0078], ["C", "1a", 0.9139, 0.9002, 0.0244], ["C", "1a", 0.9487, 0.4172, 0.74], ["C", "1a", 0.9546, 0.5828, 0.3513], ["C", "1a", 0.982, 0.3886, 0.9701], ["H", "1a", 0.0081, 0.0963, 0.4339], ["H", "1a", 0.1086, 0.1023, 0.2624], ["H", "1a", 0.1573, 0.4046, 0.0391], ["H", "1a", 0.2358, 0.1967, 0.3872], ["H", "1a", 0.245, 0.0117, 0.9582], ["H", "1a", 0.3585, 0.9571, 0.7133], ["H", "1a", 0.4142, 0.3201, 0.417], ["H", "1a", 0.4343, 0.2163, 0.0343], ["H", "1a", 0.5982, 0.2277, 0.0882], ["H", "1a", 0.6102, 0.2424, 0.9146], ["H", "1a", 0.8034, 0.9243, 0.323], ["H", "1a", 0.7771, 0.9501, 0.0398], ["H", "1a", 0.8266, 0.6566, 0.3327], ["H", "1a", 0.8976, 0.1129, 0.3115], ["H", "1a", 0.9291, 0.1267, 0.9962], ["H", "1a", 0.9329, 0.6611, 0.053], ["H", "1a", 0.9416, 0.3673, 0.3481], ["H", "1a", 1.0062, 0.4072, 0.6362], ["O", "1a", 0.0756, 0.3471, 0.0638], ["O", "1a", 0.4635, 0.5551, 0.4411], ["O", "1a", 0.5375, 0.7841, 0.9154], ["O", "1a", 0.6859, 0.9866, 0.2941], ["N", "1a", 0.241, 0.7943, 0.4001], ["N", "1a", 0.2643, 0.5093, 0.0188], ["N", "1a", 0.5218, 0.5418, 0.9545], ["N", "1a", 0.9917, 0.8172, 0.3499], ["Br", "1a", 0.1086, 0.8435, 0.69], ["Br", "1a", 0.2854, 0.3156, 0.7715], ["Br", "1a", 0.5011, 0.8785, 0.1672], ["Br", "1a", 0.6392, 0.5083, 0.6546], ["Br", "1a", 0.6564, 0.0328, 0.581], ["Br", "1a", 0.7024, 0.4466, 0.1893]], "relaxed_in": "r²SCAN+rVV10", "starting_structure": "a measured one from the Crystallography Open Database"}, "values": {"refractive_index_at_long_wavelengths": 1.84, "electronic_permittivity": 3.38, "refractive_index_at_589_nm": 1.9, "refractive_index_at_589_nm_by_polarisation": {"at 45° from c": 1.78, "at 39° from b": 1.87, "along a": 2.04}, "birefringence_at_long_wavelengths": 0.227, "birefringence_at_589_nm": 0.258, "abbe_number": 19, "onset_of_direct_absorption_at_1_per_μm_eV": 4.1, "onset_above_band_gap_eV": 0.09, "onset_of_direct_absorption_at_10_per_μm_eV": 4.34, "direct_absorption_at_589_nm_per_μm": 0, "efficiency_of_an_ideal_solar_cell_0.5_μm_thick_by_direct_absorption_percent": 0.0}, "ground_state": {"method": "r²SCAN+rVV10", "program": "dft", "energy_above_hull_meV_per_atom": 297, "magnetic_order": "none"}, "notes_on_the_results": {"notes": ["Every transition is moved up by 0.82 eV, which makes the least direct gap 4.05 eV, as in HSE06. The band gap in HSE06 is 4.02 eV, and without phonons nothing is absorbed between the two.", "The transition across r²SCAN+rVV10's least direct gap, at the zone-boundary point k = (0.5, 0, 0.5), is forbidden or nearly so: its Kane energy 2|p|²/m is under 0.01 eV. The first transition at that point whose mean Kane energy is 1 eV or more lies 0.57 eV higher.", "Some polarisation reaches 1 per μm at 4.07 eV, and at 4.24 eV all of them do, a spread of 0.17 eV. The first polarisation lies at 26° from c and the last at 39° from c, 53° apart.", "Up to 11 eV, the mean ε₂, smoothed by 0.1 eV, has 6 peaks, of which the lowest in energy and the most prominent are 4.8 at 4.7 eV, 5.6 at 5.2 eV, 2.4 at 9.3 eV and 3.0 at 10.7 eV."]}, "run_times": {"this_property": ["HSE06 single point with band energies (62 atoms, 12 k-points, bands at 6 k-points): 92 s on 32 vCPUs (Intel Xeon).", "r²SCAN+rVV10 single point with independent-particle optics (62 atoms, 36 k-points, 281 bands, k·p interpolation between the k-points): 4.6 min on 16 vCPUs (Intel Xeon).", "r²SCAN+rVV10 single point with independent-particle optics (62 atoms, 36 k-points, 1 k-point for the optics, 92 empty bands): 75 s on 16 vCPUs (AMD EPYC).", "Together these used 2.4 vCPU-hours."]}}